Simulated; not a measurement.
{"formula": "Ba6PtCuAu2", "space_group": "R3", "property": "Bader charges", "method": {"name": "r²SCAN, with Bader's analysis of the density", "program": "our DFT code", "known_error": "In our tests on over 100 crystals, our DFT code's and VASP's mean charges of an element differed by 0.01 e in the median, and by about 0.3 e at most, in perchlorates, where our DFT code's match a calculation with all the electrons."}, "notes": ["A Bader charge is not an oxidation state: in a salt it's usually smaller, and in an alloy it also counts how the atoms share the space.", "Our own script averages the atoms' charges, and gives any maximum of the density on a bond between two like atoms of a non-metal or metalloid to those atoms.", "Electrons between the atoms, as in an electride, count as an atom's unless the density has a maximum there.", "The values leave out spin–orbit coupling."], "values": {"mean_charges_e": {"Ba": 1.04, "Pt": -1.83, "Cu": -1.32, "Au": -1.54}, "mean_basin_volumes_Å3": {"Ba": 39.2, "Pt": 46.3, "Cu": 44.8, "Au": 49.7}}, "structure": {"cell": {"a": 8.078, "c": 22.607}, "sites": [["Ba", "9b", 0.0025, 0.3503, 0], ["Ba", "9b", 0.0243, 0.6727, 0.8374], ["Pt", "3a", 0, 0, 0.2558], ["Cu", "3a", 0, 0, 0.755], ["Au", "3a", 0, 0, 0.0759], ["Au", "3a", 0, 0, 0.5801]], "relaxed_in": "r²SCAN", "starting_structure": "a calculated one from the Alexandria database"}, "ground_state": {"method": "r²SCAN", "program": "our DFT code", "energy_above_hull_meV_per_atom": 61, "magnetic_order": "none"}, "run_times": {"this_property": ["Our DFT code, r²SCAN single point with Bader charges (10 atoms, 6×6×6 k-mesh): 19 s on 16 vCPUs (Intel Xeon)."]}}